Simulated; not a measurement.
{"formula": "HfMnCo4", "space_group": "F-43m", "property": "relaxed structure and formation energy", "method": {"name": "r²SCAN", "program": "dft", "known_error": "On magnetic metals in our tests, it missed measured formation enthalpies by 0.08 eV per atom and volumes by 2% on average. Its competing phases and elements may have used one too. Put on one zero, their energies agreed within 0.13 meV per atom in nine of ten, but about one magnetic run in fifty ended in another state."}, "notes": ["A learned potential took the relaxation's first steps, and DFT finished it. No distortion of lower symmetry was looked for, except any that an order of spins or orbitals brings, so the crystal may be unstable against one.", "The values with spin–orbit coupling rest on a further run, with no atom moved and the spins started along c. All the others leave it out.", "The hull is built from a list of measured and predicted phases of these elements, in the same method. Most of those were relaxed by a learned potential and then loosely by DFT, which in a few left the potential's cell as it was.", "In our tests the cohesive energies of 22 transition metals missed by 0.4 eV per atom on average, and a compound carries its elements' errors in proportion.", "The states at the Fermi level are averaged over about 0.1 eV.", "The formation energy is relative to hcp Hf, antiferromagnetic δ-Mn (lower in r²SCAN than its usual form) and ferromagnetic fcc Co (lower in r²SCAN than its usual form).", "Our list of phases has no other structure of this formula, so none was compared.", "r²SCAN puts the magnetic metals Cr, Fe and Co too low in energy beside many of their compounds, so one that has been made can seem unstable, most of all where that element is among its competing phases. In our tests, the formation energies of CoSb, Co₂P, Zr₂Co, HfCo₂, FeGe, FeSi and Cr₃Si lay about 0.1 to 0.2 eV per atom above measured ones, but those of Pt's alloys with Cr or Fe (CrPt₃, FePt, FePt₃ and Fe₃Pt) lay about as far below.", "r²SCAN can give a metal moments that are too large, or that the real one lacks, and can choose the wrong order."], "structure": {"cell": {"a": 6.754}, "sites": [["Hf", "4a", 0, 0, 0], ["Mn", "4c", 0.25, 0.25, 0.25], ["Co", "16e", 0.6247, 0.6247, 0.6247]], "relaxed_in": "r²SCAN", "before_relaxation": {"source": "a calculated one from the Open Quantum Materials Database", "space_group": "F-43m", "cell": {"a": 6.734}, "sites": [["Hf", "4a", 0, 0, 0], ["Mn", "4c", 0.25, 0.25, 0.25], ["Co", "16e", 0.6244, 0.6244, 0.6244]]}}, "values": {"formation_energy_eV_per_atom": -0.26, "energy_above_hull_meV_per_atom": 0, "cohesive_energy_eV_per_atom": 5.01, "band_gap_eV": 0.0, "states_at_fermi_level_per_eV_per_atom": 1.07, "unenhanced_sommerfeld_coefficient_mJ_per_K2_per_mol_of_atoms": 2.52, "density_g_per_cm3": 10.12, "volume_Å3_per_atom": 12.83, "magnetic_order": "ferromagnetic", "kind_of_order_is_decided_in_this_method": true, "net_moment_μB_per_formula_unit": 9.5, "formation_energy_with_spin_orbit_eV_per_atom": -0.263, "band_gap_with_spin_orbit_eV": 0.0, "states_at_fermi_level_with_spin_orbit_per_eV_per_atom": 1.04, "dimensions_of_bonding": 3, "is_polar": false, "nearest_neighbours_Å": {"Co–Co": 2.38, "Hf–Co": 2.8, "Mn–Co": 2.8}, "neighbours": {"Hf": "12 Co at 2.80 Å and 4 Mn at 2.92 Å", "Mn": "12 Co at 2.80 Å and 4 Hf at 2.92 Å", "Co": "6 Co (3 at 2.38 and 3 at 2.39 Å), 3 Mn at 2.80 Å and 3 Hf at 2.80 Å [icosahedron]"}, "lowest_mixture_of_other_formulas": [{"formula": "Hf6Co23", "space_group": "Fm-3m", "share_of_atoms": 0.42, "formation_energy_eV_per_atom": -0.211, "structure_is_from": "the Materials Project"}, {"formula": "HfMnCo2", "space_group": "Fm-3m", "share_of_atoms": 0.319, "formation_energy_eV_per_atom": -0.338, "structure_is_by_analogy": true}, {"formula": "MnCo2", "space_group": "Cmmm", "share_of_atoms": 0.261, "formation_energy_eV_per_atom": -0.151, "structure_is_from": "our own calculations"}], "energy_above_that_mixture_meV_per_atom": -24}, "notes_on_the_results": {"notes": ["The relaxed crystal is itself among the listed phases, one from OQMD."]}, "run_times": {"relaxation_and_ground_state": ["The learned potential PET-OMat, first guess at the structure, which DFT may not use (6 atoms): 8 s on 4 vCPUs (Intel Xeon).", "r²SCAN single point, 5 runs (spin-polarised): from 12 s (6 atoms, 5×5×5 k-mesh) to 5.3 min (12 atoms, 256 k-points, light settings) on 4 vCPUs (AMD EPYC), summing to 15 min.", "r²SCAN relaxation (6 atoms, 8×8×8 k-mesh, spin-polarised, 5 steps): 22 s on 4 vCPUs (AMD EPYC).", "r²SCAN relaxation, 2 runs (12 atoms, 256 k-points, spin-polarised): 30 s (9 steps) and 31 s (7 steps) on 16 vCPUs (AMD EPYC).", "r²SCAN single point, 7 runs (spin-polarised): from 10 s (6 atoms, 8×8×8 k-mesh, light settings) to 36 s (12 atoms, 256 k-points, light settings) on 4 vCPUs (AMD EPYC), summing to 2.6 min.", "r²SCAN single point, 3 runs (12 atoms, spin-polarised): from 20 s (578 k-points) to 29 s (576 k-points) on 16 vCPUs (AMD EPYC), summing to 70 s.", "r²SCAN single point with band energies (6 atoms, 11×11×11 k-mesh, bands at 108 k-points, spin-polarised): 30 s on 4 vCPUs (AMD EPYC).", "r²SCAN single point with density of states (6 atoms, 6×6×6 k-mesh, 12×12×12 k-mesh for the density of states, spin-polarised): 17 s on 4 vCPUs (AMD EPYC).", "r²SCAN+SOC single point with density of states (6 atoms, 6×6×6 k-mesh, 12×12×12 k-mesh for the density of states): 71 s on 16 vCPUs (AMD EPYC).", "Together these used 2.1 vCPU-hours."]}}